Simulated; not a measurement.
{"material": "TiSi", "structure_type": "FeB type", "space_group": "Pnma (62)", "method": "Plane-wave PAW DFT, on a perfect, fully ordered crystal. r²SCAN, PBEsol and RPBE each relaxed it at 0 K within its space group, and searched its primitive cell for a lower electronic or magnetic state. Each keeps its own lattice. The main method is r²SCAN, whose lattice and moments any further method takes, with no such search. Spin–orbit coupling is left out unless it's named. Each film or square line is a flawless single crystal at 295 K, with the bulk's bands, and with walls that are assumed to scatter every electron diffusely. Grain boundaries, liners, surface states and confinement are left out, so the narrowest widths only show that model's limit. It's solved in the relaxation-time approximation, in which each state takes the transport time of the nearest patch of the Fermi surface in the bulk's full Boltzmann solution for scattering by phonons. A mean is over 192 evenly spread orientations, as for long grains in series.", "lab_check": "This model passed its lab check on elemental metals' films. With diffuse faces the main method differed from 16 measured rises in resistivity of thin single-crystal films, of 6 elemental metals and nearly all from one laboratory, by 39% on average (12 too low), where our limit for passing is 50%, and gave about half of the one magnet's. It differed from 12 less certain values by a factor of 1.5 on average. An earlier study of this model missed a stricter limit on more films. Lines are unchecked. No compound has a firm check.", "conventional_cell_by_method": {"r²SCAN": {"a_A": 6.5063, "b_A": 3.6314, "c_A": 4.9895}, "PBEsol": {"a_A": 6.4564, "b_A": 3.6188, "c_A": 4.9647}, "RPBE": {"a_A": 6.5873, "b_A": 3.6691, "c_A": 5.0418}}, "primitive_cell_in_r²SCAN": {"vectors_A": [[6.5063, 0.0, 0.0], [0.0, 3.6314, 0.0], [0.0, 0.0, 4.9895]], "fractional_sites": [["Ti", 0.6759, 0.25, 0.3717], ["Ti", 0.3241, 0.75, 0.6283], ["Ti", 0.8241, 0.75, 0.8717], ["Ti", 0.1759, 0.25, 0.1283], ["Si", 0.544, 0.25, 0.8553], ["Si", 0.456, 0.75, 0.1447], ["Si", 0.956, 0.75, 0.3553], ["Si", 0.044, 0.25, 0.6447]]}, "largest_difference_from_a_fuller_solution_on_the_Cartesian_axes_at_5_to_20_nm_percent": {"r²SCAN": 0.8, "PBEsol": 1.1, "RPBE": 0.9}, "widths_nm": [2, 3, 4, 5, 7, 10, 15, 20, 30, 50], "mean_resistivity_uohm_cm": {"r²SCAN": {"bulk": 20.5, "film": [83.0, 64.7, 54.9, 48.7, 41.3, 35.3, 30.4, 27.9, 25.3, 23.2], "line": [169.0, 120.0, 95.9, 81.0, 63.8, 50.7, 40.4, 35.2, 30.0, 25.9]}, "PBEsol": {"bulk": 19.2, "film": [78.7, 61.4, 52.1, 46.2, 39.1, 33.4, 28.7, 26.3, 23.8, 21.9], "line": [161.0, 115.0, 91.3, 77.1, 60.6, 48.1, 38.3, 33.3, 28.4, 24.5]}, "RPBE": {"bulk": 22.3, "film": [85.5, 67.0, 57.0, 50.8, 43.2, 37.2, 32.2, 29.7, 27.1, 25.0], "line": [171.0, 122.0, 97.7, 82.8, 65.5, 52.4, 42.1, 36.9, 31.8, 27.8]}}, "least_and_most_of_the_orientations_tried_in_r²SCAN_uohm_cm": {"film": {"5 nm": [41.9, 52.9], "10 nm": [32.0, 37.7], "20 nm": [26.3, 29.2]}, "line": {"5 nm": [73.0, 87.7], "10 nm": [47.2, 53.8], "20 nm": [33.6, 36.8]}}, "by_top_face_in_r²SCAN_uohm_cm": {"(001), with the current along [010]": {"film": {"5 nm": 41.9, "10 nm": 32.0, "20 nm": 26.3}, "line": {"5 nm": 75.0, "10 nm": 47.9, "20 nm": 33.8}}, "(001), with the current at right angles to [010]": {"film": {"5 nm": 44.8, "10 nm": 33.8, "20 nm": 27.5}, "line": {"5 nm": 84.6, "10 nm": 52.6, "20 nm": 36.2}}, "(100), with the current along [010]": {"film": {"5 nm": 47.2, "10 nm": 34.7, "20 nm": 27.5}, "line": {"5 nm": 74.9, "10 nm": 47.9, "20 nm": 33.8}}, "(100), with the current at right angles to [010]": {"film": {"5 nm": 45.4, "10 nm": 33.7, "20 nm": 27.1}, "line": {"5 nm": 78.1, "10 nm": 49.2, "20 nm": 34.3}}, "(010), with the current along [001]": {"film": {"5 nm": 48.7, "10 nm": 35.0, "20 nm": 27.5}, "line": {"5 nm": 78.2, "10 nm": 49.2, "20 nm": 34.3}}, "(010), with the current at right angles to [001]": {"film": {"5 nm": 52.9, "10 nm": 37.7, "20 nm": 29.2}, "line": {"5 nm": 84.7, "10 nm": 52.6, "20 nm": 36.2}}, "(110), with the current along [001]": {"film": {"5 nm": 48.3, "10 nm": 34.9, "20 nm": 27.5}, "line": {"5 nm": 78.2, "10 nm": 49.2, "20 nm": 34.3}}, "(110), with the current at right angles to [001]": {"film": {"5 nm": 48.7, "10 nm": 35.3, "20 nm": 28.0}, "line": {"5 nm": 76.8, "10 nm": 48.9, "20 nm": 34.5}}, "(101), with the current along [010]": {"film": {"5 nm": 47.2, "10 nm": 34.4, "20 nm": 27.2}, "line": {"5 nm": 75.4, "10 nm": 48.2, "20 nm": 34.0}}, "(101), with the current at right angles to [010]": {"film": {"5 nm": 51.8, "10 nm": 37.3, "20 nm": 29.0}, "line": {"5 nm": 85.4, "10 nm": 53.2, "20 nm": 36.6}}, "(011), with the current along [01-1]": {"film": {"5 nm": 50.9, "10 nm": 36.2, "20 nm": 28.2}, "line": {"5 nm": 81.0, "10 nm": 50.5, "20 nm": 35.0}}, "(011), with the current at right angles to [01-1]": {"film": {"5 nm": 52.8, "10 nm": 37.5, "20 nm": 29.0}, "line": {"5 nm": 85.0, "10 nm": 52.8, "20 nm": 36.4}}, "(111), with the current along [01-1]": {"film": {"5 nm": 49.7, "10 nm": 35.7, "20 nm": 27.9}, "line": {"5 nm": 81.1, "10 nm": 50.6, "20 nm": 35.0}}, "(111), with the current at right angles to [01-1]": {"film": {"5 nm": 48.9, "10 nm": 35.6, "20 nm": 28.2}, "line": {"5 nm": 83.1, "10 nm": 51.7, "20 nm": 35.8}}}, "mean_resistivity_of_a_10_nm_line": {"range_across_methods_as_percent_of_their_mean": 8.5, "over_copper's_in_the_same_functional": {"r²SCAN": 6.24, "PBEsol": 6.0, "RPBE": 6.04}}, "mean_resistivity_of_a_5_nm_line": {"range_across_methods_as_percent_of_their_mean": 7.1, "over_copper's_in_the_same_functional": {"r²SCAN": 5.58, "PBEsol": 5.37, "RPBE": 5.37}}, "run_times": ["r²SCAN relaxation of the crystal, with a search for lower electronic states, in the DFT code (8 atoms): 113 s on 16 vCPUs (AMD EPYC).", "PBEsol relaxation of the crystal, with a search for lower electronic states, in the DFT code (8 atoms): 37 s on 32 vCPUs (AMD EPYC).", "RPBE relaxation of the crystal, with a search for lower electronic states, in the DFT code (8 atoms): 36 s on 32 vCPUs (AMD EPYC).", "r²SCAN phonons and phonon-limited resistivity, in the DFT code (8 atoms): 2,056 s on 32 vCPUs (AMD EPYC).", "PBEsol phonons and phonon-limited resistivity, in the DFT code (8 atoms): 1,014 s on 32 vCPUs (AMD EPYC).", "RPBE phonons and phonon-limited resistivity, in the DFT code (8 atoms): 911 s on 32 vCPUs (AMD EPYC)."]}